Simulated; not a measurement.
{"formula": "LiTlOsCl6", "space_group": "P-31c", "property": "magnetic ground state among collinear orders", "method": {"name": "r²SCAN+rVV10", "program": "dft", "known_error": "On insulators without a U in our tests, it told rightly whether a magnet has a net moment or is an antiferromagnet in 124 of 135, missed measured ordered moments by 0.4 μB on average, and gave an order to 9 of 22 that really have none. Its competing phases and elements may have used any of our builds. Put on one zero, their energies agreed within 0.13 meV per atom in nine of ten, but about one magnetic run in fifty ended in another state."}, "notes": ["The moments are spins alone, and a site's is that within a sphere whose radius is about 0.4 of its atom's shortest bond. That holds only a third to three quarters of a 4d or 5d ion's spin.", "The values with spin–orbit coupling rest on a further run, with no atom moved and the spins started along c. All the others leave it out.", "The ground state's two gaps alone don't show whether spin–orbit coupling has inverted the bands.", "Without a U, the gap in r²SCAN+rVV10 of a compound with moments on an open d shell can be several times too narrow.", "With spin–orbit coupling a gap in r²SCAN+rVV10 is usually too narrow, unless the bands are inverted, so it needn't be nearer the real one than the gap without.", "The magnetic orders were compared without spin–orbit coupling, which is strong on Os, and can change which is lowest."], "caution": "Some of these results are doubtful; see the notes after them.", "values": {"magnetic_order": "antiferromagnetic", "kind_of_order_is_decided_in_this_method": true, "net_moment_μB_per_formula_unit": 0.0, "site_moments_μB": {"Os": [1.16, -1.16], "Cl": [0.05, -0.05]}, "with_spin_orbit": {"sizes_of_spin_moments_μB": {"Os": 1.07}}, "without_it_on_the_same_k_points": {"sizes_of_spin_moments_μB": {"Os": 1.16}}, "list_of_orders": [{"order": "the ground state's order (spins opposed in none of the Os–Os pairs at 6.33 Å and all at 7.74 Å)", "energy_meV_per_magnetic_atom": -9.3}, {"order": "spins opposed in none of the Os–Os pairs at 6.33 Å and half at 7.74 Å", "energy_meV_per_magnetic_atom": -4.7}, {"order": "spins opposed in 2/3 of the Os–Os pairs at 6.33 Å and 1/3 at 7.74 Å", "energy_meV_per_magnetic_atom": -3.4}, {"order": "spins opposed in 2/3 of the Os–Os pairs at 6.33 Å and half at 7.74 Å", "energy_meV_per_magnetic_atom": -2.2}, {"order": "parallel spins", "energy_meV_per_magnetic_atom": 0}]}, "structure": {"cell": {"a": 6.339, "c": 13.547}, "sites": [["Li", "2c", "1/3", "2/3", 0.25], ["Tl", "2b", 0, 0, 0], ["Os", "2d", "2/3", "1/3", 0.25], ["Cl", "12i", 0.0208, 0.3811, 0.6494]], "relaxed_in": "r²SCAN+rVV10", "starting_structure": "a calculated one from the Alexandria database"}, "ground_state": {"method": "r²SCAN+rVV10", "program": "dft", "energy_above_hull_meV_per_atom": 58}, "notes_on_the_results": {"notes": ["By their coarse meshes of k-points, the list's energies can be several meV off.", "Spins are parallel out to 6.34 Å, and opposed in all of the Os–Os pairs at 7.70 Å and in all at 9.97 Å. The spins form alternating (001) layers, 6.8 Å apart. With its spins parallel, the net moment is 2.00 μB per formula unit, which counts the spin outside the spheres too.", "This is the lowest state found from seven collinear starts. The list's distances and energies, per Os, are from rougher runs with fewer k-points, on the structure relaxed from parallel spins. With the two compared states relaxed and with the full k-points, this state lies 9.8 meV per Os below parallel spins. The list leaves out further states, from −1.0 up."]}}